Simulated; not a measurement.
{"material": "amorphous Sm₀.₈Nb₀.₂O₁.₇ on GaN", "family": "amorphous insulators on GaN and silicon carbide", "design": {"channel": "GaN", "host": "Sm", "guest": "Nb", "share": 0.2, "nitrogen": 0}, "what": "one cell of amorphous Sm₀.₈Nb₀.₂O₁.₇", "formula": "Nb7Sm29O61", "method": "Quenched from the melt with the learned potential PET-MAD, which also gave the vibrations, and relaxed with its cell in r²SCAN (our DFT code). The gap with vibrations is from one snapshot, so its difference from the gap at rest is noisy. A gap is at Γ. It passes over one filled level for every 20 anions, and up to as many empty ones that are spread over fewer than ten atoms. The optical permittivity is from r²SCAN in VASP.", "check_against_measurements": {"summary": "Barriers for holes were compared with 18 photoemission values from three groups, mostly of simple oxides on GaN. A change of insulator within one group's values was 0.63 eV off, against 1.03 eV for predicting no change, but among the metal oxides alone it was hardly better than predicting no change. Barriers for electrons failed the same check (1.6 eV off, no better than no change), and oxynitrides, the interface's own dipole and the other properties are unchecked.", "properties": {"barrier for holes": {"bar": "missed, with an error in a change of 0.63 eV, where 0.5 was allowed and predicting no change gives 1.03", "least_change_taken_as_resolved": "0.65 eV"}}, "failed": {"barrier for electrons": "an error in a change of 1.63 eV, against a bar of 0.50 and 1.60 for predicting no change"}}, "known_limit": "Against 12 measured cases on GaN and SiC, ten of this method's conduction edges were within about 0.8 eV, as often high as low. MgO's was about 3 eV too low, and that of an oxide of Al and Ti 1.5 eV too high. So a change in the barrier for electrons between insulators was no better than predicting none. Where our DFT code holds a lanthanide's 4f shell in the core, it uses pslibrary's PAW files with an added f projector. That projector was set by agreement with VASP, so a repeat in VASP isn't wholly independent.", "caveats": ["The learned potential treated Sm as Y. DFT has Sm with its 4f shell in the core, so the edges leave out any 4f levels.", "By our own rule, a cell is partly crystallised if its cations' strongest Bragg peak is over half a perfect crystal's. Glassy ones have 0.15 to 0.4 of it, and some lie between.", "The hybrid's gaps of these glasses can miss those of real films by about 2 eV either way. Silica's is 9.9 eV against a measured 8.9 (Afanas'ev and Stesmans, 2000), and MgO's barriers on GaN are 2.3 eV for holes and 0.1 for electrons, against a measured 1.2 and 2.8 (Supardan and colleagues, 2019)."], "quench_ps": 13.8, "partly_crystallised": false, "density_g_cm3": 6.449, "optical_permittivity_zz": 4.039, "gap_ev": {"r2scan": 3.758, "hse06": 4.785, "dielectric_dependent_pbe0": 5.519, "dielectric_dependent_pbe0_with_vibrations": 4.915}, "cations": {"Nb": {"anions_around": 5.571, "median_bond_angstrom": 1.96}, "Sm": {"anions_around": 6.379, "median_bond_angstrom": 2.359}}, "largest_force_left_ev_angstrom": 0.031, "structure_from_learned_potential": {"lattice_angstrom": [[11.3, 0.0, 0.0], [0.0, 11.3, 0.0], [0.0, 0.0, 11.3]], "sites_fractional": [["Sm", 0.385, 0.7435, 0.2684], ["O", 0.1127, 0.2281, 0.1163], ["Sm", 0.3933, 0.4194, 0.7547], ["O", 0.2657, 0.111, 0.9146], ["O", 0.2153, 0.9507, 0.0932], ["O", 0.3382, 0.5985, 0.1477], ["Sm", 0.6335, 0.4625, 0.3037], ["Nb", 0.3285, 0.4931, 0.4771], ["Sm", 0.2188, 0.6485, 0.0048], ["Sm", 0.8499, 0.0117, 0.2668], ["Sm", 0.5874, 0.2015, 0.0792], ["Sm", 0.3659, 0.9359, 0.5112], ["Sm", 0.0912, 0.8612, 0.46], ["O", 0.1391, 0.6353, 0.825], ["O", 0.8946, 0.1984, 0.2454], ["O", 0.2459, 0.2377, 0.3335], ["Sm", 0.317, 0.7245, 0.7463], ["O", 0.3797, 0.6469, 0.4278], ["Nb", 0.6778, 0.4388, 0.6106], ["O", 0.8234, 0.4295, 0.2532], ["O", 0.885, 0.8917, 0.7201], ["O", 0.6758, 0.8472, 0.9561], ["O", 0.893, 0.58, 0.7915], ["O", 0.9028, 0.4387, 0.9911], ["Sm", 0.5337, 0.6877, 0.5404], ["O", 0.2021, 0.868, 0.6408], ["Sm", 0.213, 0.0578, 0.2659], ["Sm", 0.9913, 0.732, 0.7455], ["O", 0.6607, 0.6529, 0.2828], ["Sm", 0.9279, 0.2214, 0.705], ["O", 0.5344, 0.0953, 0.9284], ["O", 0.3163, 0.3303, 0.0784], ["O", 0.6396, 0.5616, 0.7077], ["O", 0.2596, 0.8644, 0.3511], ["O", 0.5292, 0.3737, 0.8836], ["Sm", 0.2032, 0.3989, 0.2254], ["O", 0.7251, 0.7352, 0.5109], ["O", 0.7081, 0.0114, 0.415], ["O", 0.0912, 0.1257, 0.675], ["O", 0.1791, 0.048, 0.4599], ["Sm", 0.741, 0.4877, 0.8941], ["O", 0.3686, 0.5818, 0.887], ["O", 0.1766, 0.5077, 0.4175], ["O", 0.8931, 0.8722, 0.4198], ["Nb", 0.6687, 0.7471, 0.0822], ["O", 0.9196, 0.6371, 0.3334], ["O", 0.7734, 0.357, 0.7399], ["Nb", 0.0584, 0.9003, 0.0852], ["O", 0.685, 0.0627, 0.6761], ["O", 0.3026, 0.8544, 0.8872], ["Sm", 0.639, 0.1587, 0.5176], ["O", 0.8381, 0.1365, 0.8607], ["O", 0.3103, 0.3488, 0.5744], ["O", 0.7459, 0.8453, 0.2269], ["O", 0.2344, 0.3735, 0.8566], ["O", 0.4685, 0.0933, 0.439], ["O", 0.5702, 0.3061, 0.6412], ["Sm", 0.9387, 0.5597, 0.1403], ["O", 0.566, 0.4943, 0.4887], ["O", 0.0447, 0.9529, 0.2527], ["O", 0.6889, 0.078, 0.1728], ["O", 0.5075, 0.8362, 0.1366], ["Sm", 0.5684, 0.9723, 0.2808], ["O", 0.1147, 0.5008, 0.0823], ["Sm", 0.8311, 0.9537, 0.8955], ["Sm", 0.7676, 0.9163, 0.5764], ["Sm", 0.4361, 0.2424, 0.3155], ["O", 0.0324, 0.6988, 0.5623], ["Nb", 0.7925, 0.7361, 0.3567], ["Sm", 0.4529, 0.4781, 0.034], ["O", 0.8074, 0.4552, 0.5001], ["Sm", 0.645, 0.2094, 0.8121], ["O", 0.7227, 0.2932, 0.9853], ["Sm", 0.1641, 0.9885, 0.79], ["O", 0.0651, 0.7388, 0.1073], ["Nb", 0.2021, 0.2531, 0.9724], ["O", 0.8226, 0.689, 0.063], ["O", 0.0346, 0.3836, 0.6531], ["Sm", 0.9958, 0.5172, 0.5122], ["O", 0.4517, 0.8225, 0.6451], ["O", 0.5009, 0.839, 0.4041], ["O", 0.0173, 0.3454, 0.3991], ["O", 0.0355, 0.8936, 0.9066], ["O", 0.9153, 0.0009, 0.0703], ["O", 0.4227, 0.0889, 0.1865], ["Sm", 0.1545, 0.2355, 0.5209], ["O", 0.6115, 0.5971, 0.0302], ["O", 0.3761, 0.5688, 0.6332], ["O", 0.8501, 0.206, 0.5139], ["Sm", 0.4046, 0.9726, 0.0003], ["Sm", 0.0432, 0.459, 0.841], ["Nb", 0.8572, 0.3016, 0.3669], ["O", 0.3881, 0.4275, 0.3369], ["O", 0.5369, 0.3593, 0.1764], ["O", 0.6697, 0.2853, 0.3751], ["O", 0.0421, 0.261, 0.896], ["Sm", 0.9024, 0.2363, 0.0326]]}, "structure_after_r2scan": {"lattice_angstrom": [[11.88, 0.167, 0.011], [0.167, 11.535, 0.207], [0.011, 0.207, 11.254]], "sites_fractional": [["Sm", 0.3642, 0.7458, 0.2627], ["O", 0.1307, 0.1258, 0.0782], ["Sm", 0.4041, 0.4037, 0.7518], ["O", 0.3033, 0.1092, 0.9025], ["O", 0.2025, 0.8794, 0.118], ["O", 0.3054, 0.5951, 0.1496], ["Sm", 0.6224, 0.4683, 0.29], ["Nb", 0.3354, 0.4886, 0.4735], ["Sm", 0.1969, 0.6956, 0.0162], ["Sm", 0.8425, 0.0296, 0.2734], ["Sm", 0.5899, 0.2079, 0.0614], ["Sm", 0.3557, 0.9362, 0.5128], ["Sm", 0.0826, 0.8716, 0.4722], ["O", 0.1474, 0.6503, 0.8331], ["O", 0.903, 0.2165, 0.2437], ["O", 0.2039, 0.2401, 0.314], ["Sm", 0.3216, 0.713, 0.7471], ["O", 0.4178, 0.6138, 0.3935], ["Nb", 0.6975, 0.4447, 0.6011], ["O", 0.8007, 0.4379, 0.2395], ["O", 0.8382, 0.881, 0.761], ["O", 0.6385, 0.8256, 0.9788], ["O", 0.9143, 0.5804, 0.8013], ["O", 0.9188, 0.4269, 0.9941], ["Sm", 0.5363, 0.6855, 0.5288], ["O", 0.2038, 0.8674, 0.6481], ["Sm", 0.1974, 0.0413, 0.2563], ["Sm", 0.9854, 0.7485, 0.7668], ["O", 0.6734, 0.6617, 0.2919], ["Sm", 0.9573, 0.2368, 0.7134], ["O", 0.5976, 0.0643, 0.9164], ["O", 0.2887, 0.3117, 0.0958], ["O", 0.6611, 0.5618, 0.6995], ["O", 0.2455, 0.8507, 0.3723], ["O", 0.5107, 0.333, 0.9041], ["Sm", 0.1862, 0.4354, 0.2355], ["O", 0.7173, 0.7494, 0.5107], ["O", 0.6953, 0.0296, 0.4143], ["O", 0.108, 0.1224, 0.682], ["O", 0.182, 0.0476, 0.4589], ["Sm", 0.7685, 0.4952, 0.8918], ["O", 0.384, 0.5639, 0.8722], ["O", 0.1876, 0.5258, 0.4326], ["O", 0.8794, 0.886, 0.4315], ["Nb", 0.6493, 0.7215, 0.1128], ["O", 0.9185, 0.6585, 0.3407], ["O", 0.7887, 0.3593, 0.728], ["Nb", 0.0408, 0.9027, 0.0891], ["O", 0.6688, 0.0838, 0.6559], ["O", 0.3208, 0.8421, 0.8959], ["Sm", 0.6014, 0.1785, 0.501], ["O", 0.8448, 0.1386, 0.8536], ["O", 0.3222, 0.3432, 0.565], ["O", 0.7495, 0.8479, 0.2236], ["O", 0.2506, 0.3584, 0.8644], ["O", 0.4508, 0.095, 0.4127], ["O", 0.5808, 0.3231, 0.6445], ["Sm", 0.9294, 0.5573, 0.1501], ["O", 0.5857, 0.4901, 0.4832], ["O", 0.0337, 0.9547, 0.2608], ["O", 0.6943, 0.0769, 0.1589], ["O", 0.504, 0.8264, 0.1521], ["Sm", 0.5652, 0.9723, 0.2775], ["O", 0.1053, 0.5241, 0.0706], ["Sm", 0.7728, 0.9659, 0.9258], ["Sm", 0.7525, 0.9238, 0.5892], ["Sm", 0.3886, 0.2307, 0.2706], ["O", 0.0203, 0.7152, 0.5779], ["Nb", 0.7962, 0.7528, 0.3633], ["Sm", 0.4217, 0.4681, 0.04], ["O", 0.8263, 0.4711, 0.5014], ["Sm", 0.6637, 0.2205, 0.7998], ["O", 0.7322, 0.3047, 0.9785], ["Sm", 0.1859, 0.9836, 0.8046], ["O", 0.0081, 0.7492, 0.1039], ["Nb", 0.2159, 0.227, 0.97], ["O", 0.7753, 0.6405, 0.0475], ["O", 0.0568, 0.3989, 0.6638], ["Sm", 0.0046, 0.5336, 0.5205], ["O", 0.451, 0.8165, 0.6445], ["O", 0.4809, 0.8398, 0.3996], ["O", 0.0064, 0.4318, 0.323], ["O", 0.0589, 0.8897, 0.9154], ["O", 0.9071, 0.003, 0.0699], ["O", 0.4375, 0.0751, 0.1485], ["Sm", 0.1553, 0.2315, 0.5151], ["O", 0.5606, 0.5891, 0.1058], ["O", 0.3837, 0.5649, 0.6186], ["O", 0.9554, 0.251, 0.4924], ["Sm", 0.4586, 0.9441, 0.9848], ["Sm", 0.0703, 0.4665, 0.864], ["Nb", 0.875, 0.3297, 0.3571], ["O", 0.3668, 0.4127, 0.33], ["O", 0.5255, 0.3399, 0.1846], ["O", 0.7196, 0.2991, 0.4075], ["O", 0.0612, 0.2588, 0.9009], ["Sm", 0.9061, 0.2285, 0.0259]]}, "run_times": ["r²SCAN and HSE06 on the channel's crystal in our DFT code (4 atoms): 11 s on 16 vCPUs (Intel Xeon).", "melt, quench and vibrations of the glass with PET-MAD, 6 runs (97 atoms): 1,228 to 1,365 s each on 4 vCPUs (AMD EPYC).", "r²SCAN relaxation of the glass in our DFT code, 6 runs (97 atoms): 435 to 869 s each on 16 vCPUs (Intel Xeon).", "levels of the glass in our DFT code, once with HSE06 and twice with dielectric-dependent PBE0, 6 runs (97 atoms): 341 to 503 s each on 16 vCPUs (Intel Xeon).", "melt and quench of the insulator on the channel with PET-MAD, 10 runs (274 atoms): 863 to 1,478 s each on 16 vCPUs (AMD EPYC).", "r²SCAN relaxation of the stack in our DFT code, 10 runs (364 atoms): 474 to 1,004 s each on 16 vCPUs (Intel Xeon)."]}